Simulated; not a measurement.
{"formula": "Rh2TeSCl2", "space_group": "Cm", "property": "effective masses", "method": {"name": "r²SCAN+rVV10 without spin–orbit coupling or phonons, as the bare bands' conductivity masses, averaged over each edge's carriers at 300 K", "program": "The DFT code and BoltzTraP2 26.3.1", "known_error": "We have no test on the edges of a gap that may lie between d levels, whose masses depend strongly on the functional."}, "notes": ["The layers lie in the bc plane.", "A carrier's mass is the harmonic mean over directions.", "The distance to the next band is the least at one k-point, among the states within 0.1 eV of the edge.", "Spin–orbit coupling on its heavy atoms can change the masses markedly.", "Coordinates of k are in the reciprocal axes of the conventional cell."], "caution": "Some of these results are doubtful; see the notes after them.", "structure": {"cell": {"a": 12.639, "b": 3.503, "c": 6.461, "beta": 115.84}, "sites": [["Rh", "2a", 0, 0, 0], ["Rh", "2a", 0.4956, 0, 0.4853], ["Te", "2a", 0.628, 0, 0.2793], ["S", "2a", 0.9048, 0, 0.2349], ["Cl", "2a", 0.1101, 0, 0.7691], ["Cl", "2a", 0.3702, 0, 0.71]], "relaxed_in": "r²SCAN+rVV10", "starting_structure": "a calculated one from the Open Quantum Materials Database"}, "values": {"electron_mass_mₑ": 0.64, "electron_masses_by_direction_mₑ": {"at 10° from the normal to the ab plane": 0.35, "along b": 0.84, "at 10° from a": 1.8}, "electron_mass_within_layers_mₑ": 0.51, "electron_density_of_states_mass_mₑ": 0.97, "effective_density_of_conduction_states_at_300_K_per_cm3": 2.4e+19, "conduction_bottom_at": "zone-boundary point k = (1, 0, −0.5)", "distance_to_the_next_conduction_band_eV": 0.45, "hole_mass_mₑ": 1.8, "hole_masses_by_direction_mₑ": {"at 16° from a": 0.87, "along b": 3.3, "at 16° from the normal to the ab plane": 4.2}, "hole_mass_within_layers_mₑ": 2.1, "hole_density_of_states_mass_mₑ": 3.4, "effective_density_of_valence_states_at_300_K_per_cm3": 1.6e+20, "valence_top_at": "near k = (1.07, 0, −0.4)", "distance_to_the_next_valence_band_eV": 0.37}, "ground_state": {"method": "r²SCAN+rVV10", "program": "dft", "energy_above_hull_meV_per_atom": 34, "magnetic_order": "none"}, "notes_on_the_results": {"notes": ["The gap of these bands, 0.92 eV, is well under HSE06's with spin–orbit coupling, 1.76, but HSE06 can overstate the gaps of such compounds, so either may be the nearer.", "The remaining notes are on the crystal's structure and ground state.", "In our tests on compounds of Rh, Ir, Pd, Pt or Au with oxygen or a halogen, so narrow a gap in r²SCAN+rVV10 was typically 45 to 65% narrower than HSE06's, which may itself be too wide."]}, "run_times": {"this_property": ["r²SCAN+rVV10 single point with band energies, 2 runs (6 atoms, 200 k-points): 23 s (bands at 1 k-point) and 28 s (bands at 121 k-points) on 4 vCPUs (Intel Xeon).", "r²SCAN+rVV10 single point with band energies, 4 runs (6 atoms, 200 k-points): from 12 s (bands at 269 k-points) to 16 s (bands at 320 k-points) on 16 vCPUs (Intel Xeon), summing to 56 s.", "BoltzTraP2, band interpolation and Boltzmann transport (6 atoms, 4 bands, 641 irreducible k-points): 9 s on 4 vCPUs (AMD EPYC).", "Together these used 19 vCPU-minutes."]}}